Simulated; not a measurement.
{"formula": "Rb5VO4F2", "space_group": "Amm2", "property": "spin–orbit splittings at the band edges", "method": {"name": "r²SCAN with spin–orbit coupling", "program": "dft", "known_error": "In our tests on 11 semiconductors with no atom heavier than tellurium, r²SCAN's split-off energies were typically 5% under the measured ones (in Carrier and Wei, arXiv:cond-mat/0403409), while its gaps are usually too narrow, and its spin splittings have had only one test against measurement (Sakano et al., arXiv:1205.3005)."}, "notes": ["The bands, and so the gap, were made self-consistent with spin–orbit coupling, with no atom moved.", "Coordinates of k are in the reciprocal axes of the conventional cell.", "The remaining notes are on the crystal's structure and ground state.", "In a chromate or an alkali metal's vanadate, the gap in r²SCAN can be too wide, as four were by 15 to 23% in our tests."], "structure": {"cell": {"a": 8.027, "b": 9.887, "c": 6.507}, "sites": [["Rb", "2a", 0, 0, 0], ["Rb", "8f", 0.2654, 0.1843, 0.4825], ["V", "2b", 0.5, 0, 0.9796], ["O", "4c", 0.3253, 0, 0.1329], ["O", "4e", 0.5, 0.1403, 0.8232], ["F", "4d", 0, 0.2248, 0.7409]], "relaxed_in": "r²SCAN", "starting_structure": "a calculated one from the Alexandria database"}, "values": {"r²SCAN_gap_without_the_coupling_eV": 4.23, "r²SCAN_gap_with_the_coupling_eV": 4.23, "valence_top_at": "near k = (0, 0.42, 0.42)", "conduction_bottom_at": "Γ", "valence_spin_splitting_meV": 1, "valence_spin_splitting_coefficient_α_eV_Å": "under 0.05", "conduction_spin_splitting_meV": 0, "conduction_spin_splitting_coefficient_α_eV_Å": "under 0.05"}, "ground_state": {"method": "r²SCAN", "program": "dft", "energy_above_hull_meV_per_atom": 38, "magnetic_order": "none"}, "notes_on_the_results": {"notes": ["Without the coupling, the valence edge at the zone-boundary point k = (0, 0.5, 0.5) has three levels within 252 meV. With it, the second pair of levels there lies 138 meV lower than the first, and the third 253 meV lower. The closest fit to one threefold level has a split-off energy of 18 meV. That doesn't count as a value, since unrelated levels can fit so small an energy by chance.", "Without the coupling, the conduction edge isn't a threefold level that lies clear of the other bands, so it gets no split-off energy.", "Spins at the valence edge: the band's two branches lie within 1 meV of each other. Near the zone-boundary point k = (0, 0.5, 0.5) they have no splitting that is linear in k, or one with a coefficient under 0.05 eV Å. The fit gives about 0.008, which is too small to be resolved here.", "Spins at the conduction edge: the band's two branches lie within 1 meV of each other. Near Γ they have no splitting that is linear in k, or one with a coefficient under 0.05 eV Å. The fit gives about 0.008, which is too small to be resolved here."]}, "run_times": {"this_property": ["r²SCAN+SOC single point with band energies (12 atoms, 45 k-points, with a search for the band edges over many further k-points): 72 s on 16 vCPUs (Intel Xeon)."]}}